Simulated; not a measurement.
{"formula": "CoAuSe2", "space_group": "P6_3/mmc", "property": "band gap", "method": {"name": "HSE06, without phonons or spin–orbit coupling, but for the values that name the coupling", "program": "dft", "known_error": "In our tests on eight compounds of Cr, Fe, Co or Ni without moments, HSE06's gap was always wider than the measured one, by 0.5 to 2.3 eV, about as much as it lay above plain r²SCAN's."}, "notes": ["If this gap lies between the filled and the empty d levels of Co, HSE06 may overstate it, since in pyrite it sets such levels over 1 eV farther apart than GW does (Zhang and Jiang, 2021, Front. Chem. 9, 747972).", "HSE06's band edges were sought on its k-mesh, at points where the ground state's bands lie at or near their edges, and where its own levels pointed to a narrower gap. So a place that symmetry doesn't fix is usually taken from those bands, and is only rough.", "The change that spin–orbit coupling makes to the gap is from HSE06 made self-consistent with it.", "Coordinates of k are in the reciprocal axes of the conventional cell."], "caution": "The crystal's structure or ground state is in some doubt; see the notes after the results.", "structure": {"cell": {"a": 3.537, "c": 14.554}, "sites": [["Co", "2a", 0, 0, 0], ["Au", "2c", "1/3", "2/3", 0.25], ["Se", "4f", "1/3", "2/3", 0.0829]], "relaxed_in": "r²SCAN", "starting_structure": "a calculated one from the Alexandria database"}, "values": {"band_gap_eV": 0.55, "gap_type": "indirect", "valence_top_at": "Γ", "conduction_bottom_at": "near k = (0.34, 0, 0)", "least_direct_gap_eV": 1.84, "least_direct_gap_at": "near k = (0.25, 0, 0)", "band_gap_with_spin_orbit_eV": 0.34, "least_direct_gap_with_spin_orbit_eV": 1.81}, "ground_state": {"method": "r²SCAN", "program": "dft", "energy_above_hull_meV_per_atom": 0, "band_gap_eV": 0.0, "band_gap_with_spin_orbit_eV": 0.0, "magnetic_order": "none"}, "notes_on_the_results": {"notes": ["The structure was relaxed as a metal's, since r²SCAN leaves it no gap.", "The remaining notes are on the crystal's structure and ground state.", "The ground state's bands, in r²SCAN, touch or overlap only slightly, and that functional can close a real gap.", "Spin–orbit coupling takes the ground state's density of states at the Fermi level from 0.06 to 0.10 per eV per atom."]}, "run_times": {"this_property": ["HSE06 single point with band energies (8 atoms, 128 k-points, bands at 2 k-points): 19 s on 16 vCPUs (Intel Xeon).", "HSE06 single point (8 atoms, 128 k-points): 20 s on 16 vCPUs (Intel Xeon).", "HSE06+SOC single point with band energies (8 atoms, 128 k-points, bands at 1 k-point): 77 s on 32 vCPUs (AMD EPYC).", "Together these used 51 vCPU-minutes."]}}